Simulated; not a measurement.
{"formula": "BaSc2Sb2", "space_group": "I4/mmm", "property": "magnetic moments under pressure", "method": {"name": "r²SCAN+rVV10, from cells of slightly less and more volume with the shape and atoms relaxed, at 0 K", "program": "dft", "known_error": "In our tests of r²SCAN on three strongly magnetic metals, the net moment's fall with pressure was within 12% of the measured one in two of them, but three times too small in YFe₂, and in 29 crystals whose d ln m/d ln V was 1 or more, another meta-GGA found no magnetic order in half, and typically differed by a factor of two in the rest."}, "notes": ["The values leave out spin–orbit coupling.", "The remaining notes are on the crystal's structure and ground state.", "r²SCAN+rVV10 can give a metal moments that are too large, or that the real one lacks, and can choose the wrong order."], "caution": "The crystal's structure or ground state is in some doubt; see the notes after the results.", "structure": {"cell": {"a": 4.631, "c": 14.446}, "sites": [["Ba", "2a", 0, 0, 0], ["Sc", "4d", 0, 0.5, 0.25], ["Sb", "4e", 0, 0, 0.3726]], "relaxed_in": "r²SCAN+rVV10", "starting_structure": "a calculated one from the Alexandria database"}, "values": {"log_moment_slope_with_log_volume": 0.23, "hydrostatic_bulk_modulus_GPa": 40.1}, "ground_state": {"method": "r²SCAN+rVV10", "program": "dft", "energy_above_hull_meV_per_atom": 67, "magnetic_order": "ferromagnetic", "kind_of_order_is_decided_in_this_method": false}, "notes_on_the_results": {"notes": ["With 2% less and more volume (steps of 0.02 in ln V), and the shape and atoms relaxed, in the same magnetic order, the pressure changes by +0.84 and −0.77 GPa, which is a bulk modulus of 40.1 GPa. Each 1% of volume changes a by 0.27% and c by 0.45%.", "The integral of the spin density's size, which is 0.42 μB per atom, changes by −0.50% when squeezed and by +0.41% when stretched, so d ln m/d ln V is 0.23. The net moment changes by −0.012 and +0.010 μB per formula unit.", "The remaining notes are on the crystal's structure and ground state.", "The magnetic order is undecided, since the lowest states are too close to rank with confidence."]}, "run_times": {"this_property": ["r²SCAN+rVV10 relaxation in a fixed cell, 5 runs (5 atoms, 576 k-points, spin-polarised): from 14 s (1 step) to 30 s (3 steps) on 16 vCPUs (Intel Xeon), summing to 98 s."]}}